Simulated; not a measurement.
{"formula": "SrCa2MgAg4", "space_group": "R-3m", "property": "relaxed structure and formation energy", "method": {"name": "r²SCAN", "program": "dft", "known_error": "On alloys and other crystals with few anions or none in our tests, it missed measured formation enthalpies by 0.05 eV per atom and volumes by 1.5% on average. Its competing phases and elements may have used any of our builds. Put on one zero, their energies agreed within 0.13 meV per atom in nine of ten, but about one magnetic run in fifty ended in another state."}, "notes": ["A learned potential took the relaxation's first steps, and DFT finished it. No distortion of lower symmetry was looked for, except any that an order of spins or orbitals brings, so the crystal may be unstable against one.", "The hull is built from a list of measured and predicted phases of these elements, in the same method. Most of those were relaxed by a learned potential and then loosely by DFT, which in a few left the potential's cell as it was.", "In our tests the cohesive energies of 22 transition metals missed by 0.4 eV per atom on average, and a compound carries its elements' errors in proportion.", "The states at the Fermi level are averaged over about 0.1 eV.", "A label such as Ag1 counts that element's sites, in the structure's order.", "The formation energy is relative to fcc Sr (ferromagnetic in r²SCAN, unlike the real metal; the moments lower that metal by about 8 meV per Sr atom), fcc Ca, hcp Mg and fcc Ag.", "Our list of phases has no other structure of this formula, so none was compared."], "structure": {"cell": {"a": 5.141, "c": 26.159}, "sites": [["Sr", "3a", 0, 0, 0], ["Ca", "6c", 0, 0, 0.2414], ["Mg", "3b", 0, 0, 0.5], ["Ag", "6c", 0, 0, 0.1265], ["Ag", "6c", 0, 0, 0.3934]], "relaxed_in": "r²SCAN", "before_relaxation": {"source": "a calculated one from the Alexandria database", "space_group": "R-3m", "cell": {"a": 5.181, "c": 26.193}, "sites": [["Sr", "3a", 0, 0, 0], ["Ca", "6c", 0, 0, 0.2434], ["Mg", "3b", 0, 0, 0.5], ["Ag", "6c", 0, 0, 0.1274], ["Ag", "6c", 0, 0, 0.3901]]}}, "values": {"formation_energy_eV_per_atom": -0.215, "energy_above_hull_meV_per_atom": 69, "cohesive_energy_eV_per_atom": 2.61, "band_gap_eV": 0.0, "states_at_fermi_level_per_eV_per_atom": 0.56, "unenhanced_sommerfeld_coefficient_mJ_per_K2_per_mol_of_atoms": 1.31, "density_g_per_cm3": 5.19, "volume_Å3_per_atom": 24.94, "magnetic_order": "none", "dimensions_of_bonding": 3, "is_polar": false, "nearest_neighbours_Å": {"Mg–Ag": 2.79, "Ca–Ag": 3.01, "Sr–Ag": 3.31}, "neighbours": {"Sr": "8 Ag (2 at 3.31 and 6 at 3.36 Å) and 6 Ca at 3.82 Å", "Ca": "7 Ag (1 at 3.01, 3 at 3.08 and 3 at 3.10 Å), 3 Mg at 3.55 Å and 3 Sr at 3.82 Å", "Mg": "8 Ag (2 at 2.79 and 6 at 3.15 Å, the nearest two 180° apart) and 6 Ca at 3.55 Å", "Ag1": "4 Ca (1 at 3.01 and 3 at 3.10 Å), 3 Mg at 3.15 Å, 1 Sr at 3.31 Å and 3 Ag at 3.44 Å", "Ag2": "1 Mg at 2.79 Å, 3 Ca at 3.08 Å, 3 Sr at 3.36 Å and 3 Ag at 3.44 Å"}, "lowest_mixture_of_other_formulas": [{"formula": "SrAg2", "space_group": "Imma", "share_of_atoms": 0.375, "formation_energy_eV_per_atom": -0.287, "structure_is_from": "the Materials Project"}, {"formula": "CaMgAg", "space_group": "Pnma", "share_of_atoms": 0.375, "formation_energy_eV_per_atom": -0.267, "structure_is_from": "OQMD"}, {"formula": "CaAg", "space_group": "Cmcm", "share_of_atoms": 0.25, "formation_energy_eV_per_atom": -0.306, "structure_is_from": "the Materials Project"}], "energy_above_that_mixture_meV_per_atom": 69}, "notes_on_the_results": {"notes": ["No lower state came from starting with parallel spins."]}, "run_times": {"relaxation_and_ground_state": ["The learned potential PET-MAD, first guess at the structure, which DFT may not use (8 atoms): 11 s on 4 vCPUs (AMD EPYC).", "r²SCAN single point, 5 runs (8 atoms): from 7 s (49 k-points, spin-polarised) to 13 s (500 k-points) on 4 vCPUs, summing to 50 s.", "r²SCAN relaxation (8 atoms, 242 k-points, 7 steps): 7 s on 16 vCPUs (AMD EPYC).", "r²SCAN single point with band energies (8 atoms, 256 k-points, bands at 150 k-points): 10 s on 16 vCPUs (AMD EPYC).", "Together these used 8.6 vCPU-minutes."]}}